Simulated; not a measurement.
{"formula": "LaRhGa", "space_group": "P4/nmm", "property": "relaxed structure and formation energy", "method": {"name": "r²SCAN", "program": "dft", "known_error": "On alloys and other crystals with few anions or none in our tests, it missed measured formation enthalpies by 0.05 eV per atom and volumes by 1.5% on average. Its competing phases and elements may have used any of our builds. Put on one zero, their energies agreed within 0.13 meV per atom in nine of ten, but about one magnetic run in fifty ended in another state."}, "notes": ["A learned potential took the relaxation's first steps, and DFT finished it. No distortion of lower symmetry was looked for, except any that an order of spins or orbitals brings, so the crystal may be unstable against one.", "The hull is built from a list of measured and predicted phases of these elements, in the same method. Most of those were relaxed by a learned potential and then loosely by DFT, which in a few left the potential's cell as it was.", "In our tests the cohesive energies of 22 transition metals missed by 0.4 eV per atom on average, and a compound carries its elements' errors in proportion.", "The states at the Fermi level are averaged over about 0.1 eV.", "The formation energy is relative to double hcp La, fcc Rh and α-Ga."], "values": {"formation_energy_eV_per_atom": -0.839, "energy_above_hull_meV_per_atom": 44, "cohesive_energy_eV_per_atom": 4.91, "band_gap_eV": 0.0, "states_at_fermi_level_per_eV_per_atom": 0.81, "unenhanced_sommerfeld_coefficient_mJ_per_K2_per_mol_of_atoms": 1.91, "density_g_per_cm3": 7.66, "volume_Å3_per_atom": 22.51, "magnetic_order": "none", "dimensions_of_bonding": 3, "is_polar": false, "nearest_neighbours_Å": {"Rh–Ga": 2.54, "La–Rh": 3.1}, "neighbours": {"La": "4 Rh at 3.10 Å and 6 Ga (4 at 3.19, 1 at 3.55 and 1 at 3.64 Å)", "Rh": "4 Ga at 2.54 Å, 4 Rh at 3.06 Å and 4 La at 3.10 Å [distorted cuboctahedron]", "Ga": "4 Rh at 2.54 Å and 6 La (4 at 3.19, 1 at 3.55 and 1 at 3.64 Å)"}, "lowest_mixture_of_other_formulas": [{"formula": "La2Rh2Ga", "space_group": "C2/c", "share_of_atoms": 0.556, "formation_energy_eV_per_atom": -0.853, "structure_is_from": "Alexandria"}, {"formula": "LaRh2Ga2", "space_group": "I4/mmm", "share_of_atoms": 0.278, "formation_energy_eV_per_atom": -0.9, "structure_is_from": "OQMD"}, {"formula": "LaGa2", "space_group": "P6/mmm", "share_of_atoms": 0.167, "formation_energy_eV_per_atom": -0.819, "structure_is_from": "the Materials Project"}], "energy_above_that_mixture_meV_per_atom": 21}, "structure": {"origin_choice": 2, "cell": {"a": 4.333, "c": 7.193}, "sites": [["La", "2c", 0.25, 0.25, 0.3079], ["Rh", "2a", 0.75, 0.25, 0], ["Ga", "2c", 0.25, 0.25, 0.8143]], "relaxed_in": "r²SCAN", "before_relaxation": {"source": "a calculated one from the Alexandria database", "space_group": "P4/nmm", "origin_choice": 2, "cell": {"a": 4.362, "c": 7.137}, "sites": [["La", "2c", 0.25, 0.25, 0.3089], ["Rh", "2a", 0.75, 0.25, 0], ["Ga", "2c", 0.25, 0.25, 0.808]]}}, "notes_on_the_results": {"notes": ["The crystal lies 44 meV per atom above another structure of this formula, one built by analogy with a form of CeRhGa, in space group Pnma. That structure has a formation energy of −0.883 eV per atom and 20.8 Å³ per atom, and is listed with 12 atoms in its primitive cell. On its own mesh of k-points, that structure's gap is zero in r²SCAN.", "No lower state came from starting with parallel or opposed spins."]}, "run_times": {"relaxation_and_ground_state": ["The learned potential PET-MAD, first guess at the structure, which DFT may not use (6 atoms): 11 s on 4 vCPUs (Intel Xeon).", "r²SCAN single point, 15 runs: from 8 s (6 atoms, 256 k-points, light settings) to 61 s (12 atoms, 128 k-points, spin-polarised, light settings) on 4 vCPUs (Intel Xeon), summing to 6.4 min.", "r²SCAN single point (12 atoms, 128 k-points, spin-polarised, light settings): 14 s on 16 vCPUs (AMD EPYC).", "r²SCAN relaxation (6 atoms, 294 k-points, 5 steps): 17 s on 4 vCPUs (Intel Xeon).", "r²SCAN single point with band energies (6 atoms, 384 k-points, bands at 165 k-points): 18 s on 4 vCPUs (Intel Xeon).", "Together these used 32 vCPU-minutes."]}}